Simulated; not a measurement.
{"formula": "Hf2FeRu", "space_group": "P4/mmm", "property": "altermagnetism and spin splitting", "method": {"name": "r²SCAN", "program": "dft", "known_error": "Its classing of a given order agreed with a second analysis for all 137 antiferromagnets in our tests, so it is as sure as the calculated order and structure."}, "notes": ["The values leave out spin–orbit coupling.", "The remaining notes are on the crystal's structure and ground state.", "r²SCAN puts the magnetic metals Cr, Fe and Co too low in energy beside many of their compounds, so one that has been made can seem unstable, most of all where that element is among its competing phases.", "r²SCAN can give a metal moments that are too large, or that the real one lacks, and can choose the wrong order."], "values": {"is_altermagnet": false, "largest_spin_moment_within_a_sphere_μB": 1.1}, "structure": {"cell": {"a": 3.195, "c": 6.343}, "sites": [["Hf", "2g", 0, 0, 0.2433], ["Fe", "1c", 0.5, 0.5, 0], ["Ru", "1d", 0.5, 0.5, 0.5]], "relaxed_in": "r²SCAN", "starting_structure": "a calculated one from the Alexandria database"}, "ground_state": {"method": "r²SCAN", "program": "dft", "energy_above_hull_meV_per_atom": 34, "magnetic_order": "antiferromagnetic"}, "notes_on_the_results": {"notes": ["In the calculated order, spins are parallel out to 4.52 Å, and opposed in all of the Fe–Fe pairs at 6.34 Å and in none at 6.39 Å. The real crystal's pattern can be another.", "It isn't an altermagnet, since a translation takes one spin's atoms to the other's, which makes the two spins' bands the same at every k-point. None of the orders that were searched is one."]}}